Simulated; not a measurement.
{"material": "amorphous La₅₃Ti₃₃Si₁₄ oxide", "family": "amorphous high-κ oxides", "design": {"base": "La", "second": "Si", "second_percent": 14, "third": "Ti", "third_percent": 33, "fourth": null, "fourth_percent": 0, "nitrogen": 0}, "nominal_atomic_percent": {"La": 19.38, "O": 63.44, "Si": 5.12, "Ti": 12.07}, "method": "One cell of this glass, which learned potentials quenched from the melt and DFT then relaxed. One cell's values scatter about the glass's. Springs kept the hot anions from pairing. So fast a quench leaves more disorder than a real glass has, and the composition may really crystallise or unmix. VASP then calculated the cells in r²SCAN+rVV10 at one k-point, without spin. A cell counts as relaxed if no force is over 0.15 eV/Å. A learned potential proposes how the ions follow a strain or a field, and directions in which it slides are pinned. That can leave one cell's modulus a fifth too high. The moduli are Voigt's averages, an upper bound. Neighbours are counted within 1.32 times the cation's usual distance to its three nearest anions, and their means are over the cations. The mean bond length averages each kind of bond's median. The formation energy is from the elements' crystals and molecules, whose runs had their own cutoff and k-meshes, with no correction. The electrons' responses are plain r²SCAN's. The spectrum is of independent electrons on a finer mesh, with the empty bands raised by HSE06's shift. Tauc's line is fitted where α is 30,000 to 200,000 per cm, and no gap is given where it ends well below the cells' lowest transitions. The index is at 633 nm, from ε∞ in a finite field, with that spectrum's dispersion.", "check_against_measurements": {"summary": "Against measurements on dense films and bulk glasses of oxides and oxynitrides, this method's mean error, and its root-mean-square error in a change, were: density 1% low and 5% (45 cases); Young's modulus 18% low and 21% (29 cases); index 1% high and 3% (34 cases); dielectric constant κ 3% low and 37% (76 cases); Tauc gap 13% low and 23% (31 cases, and 1 with no value). Over amorphous materials of all sorts, they were 1% high and 2% for 50 bond lengths, and 1% high and 13% for 53 coordination numbers. No formation energy or thermal conductivity was compared.", "properties": {"density": {"bar": "met", "least_change_taken_as_resolved": "12%"}, "Young's modulus": {"bar": "missed, with an error in a change of 21% (23% among films), against a bar of 11% and 64% for predicting no change", "least_change_taken_as_resolved": "26%"}, "refractive index": {"bar": "missed, with an error in a change of 4.1% among films, against a bar of 3.5% and 19% for predicting no change", "least_change_taken_as_resolved": "7%"}, "dielectric constant κ": {"bar": "missed, with an error in a change of 37% (45% among films), against a bar of 15% and 90% for predicting no change", "least_change_taken_as_resolved": "57%"}, "Tauc gap": {"bar": "missed, with an error in a change of 23%, against a bar of 9% and 39% for predicting no change", "least_change_taken_as_resolved": "26%"}, "mean bond length": {"bar": "missed, with an error in a change of 2.7% among films, against a bar of 2% and 22% for predicting no change", "least_change_taken_as_resolved": "4%"}, "mean coordination number": {"bar": "missed, with an error in a change of 13% (15% among films), against a bar of 10% and 69% for predicting no change", "least_change_taken_as_resolved": "17%"}}}, "known_limit": "In the comparison with measurements, five of nine films with much La or Zr had a calculated κ of 1.6 to 1.8 times the measured one, though two of LaLuO₃ had a third too little. So a rise in κ that comes from adding either may not be real.", "atoms_in_the_cell": {"La": 20, "O": 64, "Si": 5, "Ti": 12}, "density_g_per_cm3": 5.232, "youngs_modulus_gpa": 81.086, "mean_coordination": 6.324, "mean_bond_length_angstrom": 2.273, "formation_energy_ev_per_atom": -3.559, "static_dielectric_constant": 21.639, "refractive_index": 2.063, "tauc_gap_ev": 4.538, "bulk_modulus_gpa": 81.153, "shear_modulus_gpa": 30.404, "electronic_dielectric_constant": 4.107, "hse06_gap_between_levels_at_gamma_ev": 4.582, "failures": [], "structure_from_the_learned_potential": {"cubic_cell_side_angstrom": 11.306, "positions_angstrom": {"La": [[9.744, 3.795, 10.503], [4.277, 8.47, 8.134], [9.393, 7.95, 4.316], [5.328, 6.781, 4.472], [1.409, 8.792, 10.339], [10.578, 7.41, 7.855], [7.371, 5.317, 1.366], [1.229, 2.701, 8.029], [5.57, 10.779, 4.625], [10.38, 11.276, 9.3], [4.251, 10.947, 0.759], [1.262, 1.917, 0.695], [4.554, 3.283, 6.36], [0.833, 10.137, 6.019], [8.458, 11.122, 2.381], [4.257, 7.071, 0.834], [1.286, 5.888, 4.893], [7.439, 8.937, 10.305], [4.502, 3.121, 10.243], [10.606, 1.999, 4.552]], "O": [[0.352, 7.811, 5.729], [2.891, 5.145, 1.85], [2.25, 4.744, 6.908], [4.185, 2.333, 1.438], [2.983, 1.243, 10.557], [7.109, 10.676, 6.432], [0.191, 6.072, 2.543], [2.319, 6.582, 10.923], [0.635, 4.256, 0.329], [1.841, 7.273, 8.349], [4.692, 9.539, 2.698], [1.716, 0.306, 8.181], [8.909, 5.912, 3.217], [6.817, 10.793, 0.391], [10.22, 10.23, 4.647], [10.095, 0.358, 6.847], [4.38, 6.032, 8.273], [7.957, 11.194, 9.234], [7.837, 5.534, 10.221], [10.25, 9.233, 1.738], [8.018, 2.55, 9.38], [7.109, 7.127, 8.138], [1.373, 1.171, 5.294], [10.113, 5.79, 6.126], [6.132, 0.926, 2.628], [6.086, 4.116, 8.432], [5.509, 7.611, 10.227], [0.2, 9.454, 8.292], [9.581, 4.176, 1.536], [5.362, 5.18, 11.007], [2.347, 0.191, 2.268], [10.866, 4.149, 3.932], [9.852, 8.983, 10.42], [11.277, 2.098, 9.917], [4.507, 11.038, 7.438], [5.339, 8.569, 6.027], [2.445, 4.148, 9.559], [3.106, 10.503, 4.641], [10.962, 0.656, 2.415], [0.676, 10.816, 0.131], [5.545, 0.888, 9.652], [3.613, 2.219, 8.057], [8.357, 3.939, 7.113], [3.058, 7.498, 3.934], [2.149, 2.759, 3.127], [7.413, 7.163, 5.413], [6.285, 9.498, 8.419], [8.982, 8.898, 6.671], [8.469, 7.545, 0.822], [4.2, 1.732, 4.632], [3.811, 4.707, 4.5], [5.885, 6.681, 2.355], [8.519, 0.986, 4.511], [11.148, 7.11, 0.192], [6.56, 1.93, 7.185], [3.489, 9.985, 9.836], [10.481, 4.879, 8.514], [9.036, 1.075, 0.135], [1.051, 9.437, 3.433], [5.725, 3.716, 2.798], [2.582, 8.963, 1.263], [10.817, 3.24, 6.532], [7.692, 9.694, 3.968], [6.643, 2.527, 0.557]], "Si": [[9.906, 4.474, 7.022], [10.195, 5.039, 2.778], [7.32, 3.091, 8.034], [9.932, 8.144, 0.54], [5.772, 2.332, 1.934]], "Ti": [[0.522, 10.437, 1.98], [7.437, 1.0, 10.69], [3.354, 0.395, 8.845], [2.893, 9.147, 3.201], [2.637, 5.62, 8.509], [1.198, 5.79, 0.872], [3.616, 3.826, 2.89], [7.174, 8.376, 6.743], [6.257, 5.902, 9.446], [2.642, 1.013, 4.028], [6.269, 0.031, 8.046], [8.882, 10.895, 5.714]]}}, "structure_relaxed_by_dft": {"cubic_cell_side_angstrom": 11.276, "positions_angstrom": {"La": [[9.725, 3.788, 10.472], [4.259, 8.455, 8.106], [9.397, 7.931, 4.305], [5.314, 6.738, 4.47], [1.404, 8.761, 10.328], [10.547, 7.407, 7.821], [7.333, 5.289, 1.371], [1.229, 2.698, 7.996], [5.54, 10.748, 4.633], [10.345, 11.25, 9.278], [4.247, 10.91, 0.744], [1.254, 1.902, 0.692], [4.541, 3.296, 6.354], [0.85, 10.123, 6.024], [8.423, 11.103, 2.371], [4.231, 7.054, 0.835], [1.291, 5.857, 4.873], [7.403, 8.908, 10.272], [4.502, 3.103, 10.226], [10.582, 1.982, 4.539]], "O": [[0.384, 7.798, 5.717], [2.861, 5.129, 1.858], [2.232, 4.743, 6.893], [4.166, 2.315, 1.438], [2.969, 1.235, 10.527], [7.092, 10.653, 6.416], [0.174, 6.066, 2.537], [2.3, 6.544, 10.888], [0.622, 4.229, 0.335], [1.864, 7.282, 8.338], [4.686, 9.546, 2.701], [1.698, 0.307, 8.15], [8.872, 5.898, 3.204], [6.79, 10.765, 0.385], [10.224, 10.24, 4.623], [10.073, 0.376, 6.828], [4.374, 6.02, 8.232], [7.928, 11.162, 9.197], [7.819, 5.491, 10.211], [10.218, 9.195, 1.739], [8.008, 2.538, 9.342], [7.16, 7.12, 8.144], [1.381, 1.192, 5.31], [10.079, 5.804, 6.083], [6.127, 0.926, 2.638], [6.074, 4.112, 8.401], [5.486, 7.589, 10.195], [0.21, 9.436, 8.275], [9.54, 4.132, 1.544], [5.345, 5.164, 10.972], [2.334, 0.179, 2.273], [10.85, 4.139, 3.929], [9.819, 8.964, 10.38], [11.243, 2.094, 9.883], [4.492, 10.997, 7.414], [5.323, 8.531, 6.005], [2.451, 4.133, 9.534], [3.079, 10.468, 4.646], [10.913, 0.681, 2.409], [0.668, 10.782, 0.145], [5.534, 0.896, 9.627], [3.607, 2.203, 8.035], [8.335, 3.942, 7.072], [3.063, 7.466, 3.895], [2.123, 2.736, 3.118], [7.406, 7.125, 5.412], [6.271, 9.469, 8.381], [8.974, 8.893, 6.643], [8.424, 7.521, 0.809], [4.197, 1.721, 4.627], [3.771, 4.694, 4.499], [5.859, 6.669, 2.354], [8.491, 0.992, 4.502], [11.102, 7.073, 0.184], [6.548, 1.92, 7.154], [3.466, 9.955, 9.809], [10.458, 4.89, 8.481], [9.017, 1.059, 0.135], [1.046, 9.387, 3.408], [5.704, 3.716, 2.799], [2.614, 8.917, 1.246], [10.802, 3.253, 6.497], [7.692, 9.661, 3.965], [6.627, 2.522, 0.556]], "Si": [[9.881, 4.484, 6.984], [10.159, 5.016, 2.774], [7.308, 3.089, 7.997], [9.889, 8.115, 0.529], [5.756, 2.327, 1.938]], "Ti": [[0.498, 10.424, 1.991], [7.418, 0.994, 10.659], [3.334, 0.391, 8.814], [2.887, 9.121, 3.186], [2.635, 5.613, 8.491], [1.188, 5.768, 0.874], [3.587, 3.806, 2.884], [7.169, 8.339, 6.735], [6.251, 5.878, 9.428], [2.635, 1.011, 4.035], [6.255, 0.039, 8.022], [8.867, 10.876, 5.701]]}}, "run_times": ["melt and quench on the learned potential PET-MAD-S 1.6 (with VASP's single points, to correct its pressure), 6 runs (96 to 101 atoms): 5,152 to 5,828 s each on 4 vCPUs (Intel Xeon).", "r²SCAN+rVV10 relaxation in VASP, 6 runs (96 to 101 atoms): 396 to 1,682 s each on 16 vCPUs (AMD EPYC, Intel Xeon).", "r²SCAN response to a field in VASP, 4 runs (96 to 101 atoms): 1,817 to 3,098 s each on 16 vCPUs (AMD EPYC, Intel Xeon).", "r²SCAN+rVV10 force constants in VASP, 4 runs (96 to 101 atoms): 840 to 1,661 s each on 16 vCPUs (AMD EPYC).", "r²SCAN+rVV10 elastic constants in VASP, 6 runs (96 to 101 atoms): 1,824 to 3,241 s each on 16 vCPUs (AMD EPYC, Intel Xeon).", "HSE06 levels in VASP, 4 runs (96 to 101 atoms): 355 to 518 s each on 16 vCPUs (AMD EPYC, Intel Xeon).", "r²SCAN optical spectrum in VASP, 4 runs (96 to 101 atoms): 924 to 1,655 s each on 16 vCPUs (AMD EPYC, Intel Xeon)."]}